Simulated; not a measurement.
{"series": "Scattering at the faces of Rh (fcc), with three quarters of a further layer, on random sites", "what_changes": "the face", "about": "These values are gathered from the members' own records, and the series may have further members that aren't given here. A pair of members is compared in the methods that have both. The methods disagree on it if two put it in opposite orders, each by more than any stated margin, and it's otherwise too close to tell if one is within that margin. Signs are counted likewise. A percentage is null where the mean size is within the margin. Agreement between methods doesn't show that they're right.", "quantities": [{"quantity": "drift_lost", "methods_and_checks": ["Plane-wave PAW DFT in the DFT code gave the probabilities with which the face reflects each Bloch state at the Fermi level of a half-infinite crystal into each other one. Boltzmann's equation then gave what that costs a current along the face, with the crystal's own band velocities and one mean free path for all states. Nothing is fitted. Structures were relaxed in r²SCAN (with rVV10 under a sheet), in cells about 1 nm wide, but for steps and ordered layers. A learned potential first relaxed any defects and roughness, and annealed or melted any cover that was laid at random, which may have ordered. All methods share those structures. Faces and their endings were chosen by their geometry, and not by their energies. drift_lost is 0 for a face that keeps every electron's velocity along it, and 1 for a diffuse one, and it passes 1 where electrons are turned back. One minus it is the specularity that gives a thick film the same resistivity under Fuchs' boundary condition on this crystal's own Fermi surface. That isn't the one that the free-electron formula would fit, nor the share that keeps its wavevector. The added resistivity times the thickness is for one such face on a film that is much thicker than the mean free path, and doesn't depend on that path. Both are means over the current's directions in the face, unless one is named. A point defect's cross-section is the rise in drift_lost over the flat bare face's, times the area for each defect. The atoms are frozen. Left out are roughness on scales beyond the cell, any conduction by surface states or by a covering layer itself, collisions while an electron lingers at the face, and a thin film's own quantised bands. This method missed its lab check. The main method differed from 14 measured rises in resistivity of thin single-crystal films, of 6 elemental metals, by a factor of 1.8 on average (all too low), with a guessed roughness or cover and the other face diffuse. In the one magnet it was over fourfold too low. It differed from 12 measured effects of covering or roughening a face by a factor of 2.0 on average, and on differences between one metal's covers did hardly better than predicting none. Nearly all of those measurements are from one laboratory. No compound has a firm check. Earlier calculations of scattering at faces missed too. For adsorbates in eight small cells, a cutoff of 570 eV, a thicker slab and a denser self-consistent mesh each moved drift_lost by at most 1.5%, four times the summed k-points by at most 3% (but one bare face's by 7%), and a deeper and finer relaxation by at most 6%. Cells 1.5 times as wide moved it by at most 3% for four rough faces and by +13% for an oxidised one, and raised four lone adsorbates' cross-sections by 0 to 23%. A smearing of 0.2 eV can itself change a face's reflections. Quantum wave packets, in tight-binding models fitted to DFT, were run on wide unrelaxed films 4 to 10 nm thick, with a lifetime of 15 fs. Their rise over the bulk's resistivity was the following multiple of this model's for the same finite film: 1.07 to 1.4 for rough Cu(111) and Cu(100), 1.4 to 1.6 for rough Rh(111), 1.6 to 2.4 for rough Mo(100), 0.8 to 0.9 for flat Cu(111), 1.2 to 1.3 for flat Rh(111), and 1.6 to 1.9 for flat Mo(100). On flat Cu(100) they gave a rise of 2 to 4%, where this model gives under 0.5%."], "members": [{"member": "Rh(111)", "note": "A whole layer of the conductor is 2.19 Å thick.", "r²SCAN": 0.877, "PBEsol": 0.871, "LAK": 0.902}, {"member": "Rh(100)", "note": "A whole layer of the conductor is 1.9 Å thick.", "r²SCAN": 0.855, "PBEsol": 0.836, "LAK": 0.872}], "agreement": {"margin": 0.02, "all methods": {"on_each_member's_sign": {"agree": 2, "disagree": 0}, "on_each_pair's_order": {"agree": 1, "disagree": 0}}, "PBEsol against r²SCAN": {"on_each_member's_sign": {"agree": 2, "disagree": 0}, "on_each_pair's_order": {"agree": 1, "disagree": 0}, "mean_difference": -0.0125, "mean_absolute_difference_as_percent_of_the_mean_size": 1.4, "mean_absolute_difference_in_changes_between_members_as_percent_of_their_mean_size": 59.1}, "LAK against r²SCAN": {"on_each_member's_sign": {"agree": 2, "disagree": 0}, "on_each_pair's_order": {"agree": 1, "disagree": 0}, "mean_difference": 0.021, "mean_absolute_difference_as_percent_of_the_mean_size": 2.4, "mean_absolute_difference_in_changes_between_members_as_percent_of_their_mean_size": 36.4}}}, {"quantity": "one face's added resistivity times the film's thickness, in µΩ cm nm", "methods_and_checks": ["Plane-wave PAW DFT in the DFT code gave the probabilities with which the face reflects each Bloch state at the Fermi level of a half-infinite crystal into each other one. Boltzmann's equation then gave what that costs a current along the face, with the crystal's own band velocities and one mean free path for all states. Nothing is fitted. Structures were relaxed in r²SCAN (with rVV10 under a sheet), in cells about 1 nm wide, but for steps and ordered layers. A learned potential first relaxed any defects and roughness, and annealed or melted any cover that was laid at random, which may have ordered. All methods share those structures. Faces and their endings were chosen by their geometry, and not by their energies. drift_lost is 0 for a face that keeps every electron's velocity along it, and 1 for a diffuse one, and it passes 1 where electrons are turned back. One minus it is the specularity that gives a thick film the same resistivity under Fuchs' boundary condition on this crystal's own Fermi surface. That isn't the one that the free-electron formula would fit, nor the share that keeps its wavevector. The added resistivity times the thickness is for one such face on a film that is much thicker than the mean free path, and doesn't depend on that path. Both are means over the current's directions in the face, unless one is named. A point defect's cross-section is the rise in drift_lost over the flat bare face's, times the area for each defect. The atoms are frozen. Left out are roughness on scales beyond the cell, any conduction by surface states or by a covering layer itself, collisions while an electron lingers at the face, and a thin film's own quantised bands. This method missed its lab check. The main method differed from 14 measured rises in resistivity of thin single-crystal films, of 6 elemental metals, by a factor of 1.8 on average (all too low), with a guessed roughness or cover and the other face diffuse. In the one magnet it was over fourfold too low. It differed from 12 measured effects of covering or roughening a face by a factor of 2.0 on average, and on differences between one metal's covers did hardly better than predicting none. Nearly all of those measurements are from one laboratory. No compound has a firm check. Earlier calculations of scattering at faces missed too. For adsorbates in eight small cells, a cutoff of 570 eV, a thicker slab and a denser self-consistent mesh each moved drift_lost by at most 1.5%, four times the summed k-points by at most 3% (but one bare face's by 7%), and a deeper and finer relaxation by at most 6%. Cells 1.5 times as wide moved it by at most 3% for four rough faces and by +13% for an oxidised one, and raised four lone adsorbates' cross-sections by 0 to 23%. A smearing of 0.2 eV can itself change a face's reflections. Quantum wave packets, in tight-binding models fitted to DFT, were run on wide unrelaxed films 4 to 10 nm thick, with a lifetime of 15 fs. Their rise over the bulk's resistivity was the following multiple of this model's for the same finite film: 1.07 to 1.4 for rough Cu(111) and Cu(100), 1.4 to 1.6 for rough Rh(111), 1.6 to 2.4 for rough Mo(100), 0.8 to 0.9 for flat Cu(111), 1.2 to 1.3 for flat Rh(111), and 1.6 to 1.9 for flat Mo(100). On flat Cu(100) they gave a rise of 2 to 4%, where this model gives under 0.5%."], "members": [{"member": "Rh(111)", "note": "A whole layer of the conductor is 2.19 Å thick.", "r²SCAN": 4.55, "PBEsol": 4.55, "LAK": 4.67}, {"member": "Rh(100)", "note": "A whole layer of the conductor is 1.9 Å thick.", "r²SCAN": 5.69, "PBEsol": 5.6, "LAK": 5.75}], "agreement": {"margin": 0.3, "all methods": {"on_each_member's_sign": {"agree": 2, "disagree": 0}, "on_each_pair's_order": {"agree": 1, "disagree": 0}}, "PBEsol against r²SCAN": {"on_each_member's_sign": {"agree": 2, "disagree": 0}, "on_each_pair's_order": {"agree": 1, "disagree": 0}, "mean_difference": -0.045, "mean_absolute_difference_as_percent_of_the_mean_size": 0.9, "mean_absolute_difference_in_changes_between_members_as_percent_of_their_mean_size": 7.9}, "LAK against r²SCAN": {"on_each_member's_sign": {"agree": 2, "disagree": 0}, "on_each_pair's_order": {"agree": 1, "disagree": 0}, "mean_difference": 0.09, "mean_absolute_difference_as_percent_of_the_mean_size": 1.8, "mean_absolute_difference_in_changes_between_members_as_percent_of_their_mean_size": 5.3}}}]}